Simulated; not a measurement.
{"material": "amorphous Zr₅₁Ta₃₄Al₁₅ oxide", "family": "optical oxide films and glasses", "design": {"base": "Zr", "second": "Ta", "second_percent": 34, "third": "Al", "third_percent": 15, "fourth": null, "fourth_percent": 0}, "nominal_atomic_percent": {"Al": 4.85, "O": 67.69, "Ta": 10.99, "Zr": 16.48}, "method": "One cell of this glass, which learned potentials quenched from the melt and DFT then relaxed. One cell's values scatter about the glass's. Springs kept the hot anions from pairing. So fast a quench leaves more disorder than a real glass has, and the composition may really crystallise or unmix. VASP then calculated the cells in r²SCAN+rVV10 at one k-point, without spin. A cell counts as relaxed if no force is over 0.15 eV/Å. A learned potential proposes how the ions follow a strain or a field, and directions in which it slides are pinned. That can leave one cell's modulus a fifth too high. The moduli are Voigt's averages, an upper bound. Neighbours are counted within 1.32 times the cation's usual distance to its three nearest anions, and their means are over the cations. The mean bond length averages each kind of bond's median. The formation energy is from the elements' crystals and molecules, whose runs had their own cutoff and k-meshes, with no correction. The electrons' responses are plain r²SCAN's. The spectrum is of independent electrons on a finer mesh, with the empty bands raised by HSE06's shift. Tauc's line is fitted where α is 30,000 to 200,000 per cm, and no gap is given where it ends well below the cells' lowest transitions. The index is at 633 nm, from ε∞ in a finite field, with that spectrum's dispersion.", "check_against_measurements": {"summary": "Against measurements on dense films and bulk glasses of oxides and oxynitrides, this method's mean error, and its root-mean-square error in a change, were: density 1% low and 5% (45 cases); Young's modulus 18% low and 21% (29 cases); index 1% high and 3% (34 cases); dielectric constant κ 3% low and 37% (76 cases); Tauc gap 13% low and 23% (31 cases, and 1 with no value). Over amorphous materials of all sorts, they were 1% high and 2% for 50 bond lengths, and 1% high and 13% for 53 coordination numbers. No formation energy or thermal conductivity was compared.", "properties": {"density": {"bar": "met", "least_change_taken_as_resolved": "12%"}, "Young's modulus": {"bar": "missed, with an error in a change of 21% (23% among films), against a bar of 11% and 64% for predicting no change", "least_change_taken_as_resolved": "26%"}, "refractive index": {"bar": "missed, with an error in a change of 4.1% among films, against a bar of 3.5% and 19% for predicting no change", "least_change_taken_as_resolved": "7%"}, "dielectric constant κ": {"bar": "missed, with an error in a change of 37% (45% among films), against a bar of 15% and 90% for predicting no change", "least_change_taken_as_resolved": "57%"}, "Tauc gap": {"bar": "missed, with an error in a change of 23%, against a bar of 9% and 39% for predicting no change", "least_change_taken_as_resolved": "26%"}, "mean bond length": {"bar": "missed, with an error in a change of 2.7% among films, against a bar of 2% and 22% for predicting no change", "least_change_taken_as_resolved": "4%"}, "mean coordination number": {"bar": "missed, with an error in a change of 13% (15% among films), against a bar of 10% and 69% for predicting no change", "least_change_taken_as_resolved": "17%"}}}, "known_limit": "In the comparison with measurements, five of nine films with much La or Zr had a calculated κ of 1.6 to 1.8 times the measured one, though two of LaLuO₃ had a third too little. So a rise in κ that comes from adding either may not be real.", "atoms_in_the_cell": {"Al": 5, "O": 67, "Ta": 11, "Zr": 16}, "density_g_per_cm3": 5.937, "youngs_modulus_gpa": 114.232, "mean_coordination": 5.812, "mean_bond_length_angstrom": 2.029, "formation_energy_ev_per_atom": -3.351, "static_dielectric_constant": 16.116, "refractive_index": 2.056, "tauc_gap_ev": 5.012, "bulk_modulus_gpa": 101.538, "shear_modulus_gpa": 43.517, "electronic_dielectric_constant": 4.083, "hse06_gap_between_levels_at_gamma_ev": 4.756, "failures": [], "structure_from_the_learned_potential": {"cubic_cell_side_angstrom": 10.939, "positions_angstrom": {"Al": [[4.218, 6.624, 1.713], [7.978, 1.472, 7.553], [0.98, 6.682, 2.634], [0.654, 1.109, 2.794], [3.048, 9.795, 6.695]], "O": [[7.392, 3.2, 7.573], [0.766, 6.247, 8.148], [10.254, 8.262, 7.064], [4.716, 7.147, 5.726], [4.537, 2.319, 1.773], [0.972, 1.425, 8.461], [4.916, 7.506, 0.35], [1.441, 3.164, 6.186], [5.893, 4.133, 2.85], [7.613, 6.605, 3.177], [1.914, 0.081, 6.282], [7.362, 2.36, 3.601], [2.406, 0.572, 2.951], [7.688, 9.453, 8.288], [6.961, 5.563, 0.815], [8.81, 10.757, 0.831], [9.955, 1.977, 2.396], [1.393, 2.493, 1.665], [7.082, 5.577, 5.42], [8.226, 6.436, 7.996], [10.693, 7.458, 1.701], [6.347, 9.029, 3.356], [2.625, 7.293, 2.292], [3.152, 5.203, 3.947], [5.816, 4.608, 9.708], [4.817, 10.032, 6.362], [10.121, 5.367, 0.105], [4.869, 6.951, 3.32], [2.412, 8.149, 6.445], [3.739, 2.471, 7.423], [5.17, 10.237, 10.19], [2.425, 5.821, 6.184], [1.075, 7.1, 4.376], [1.72, 9.171, 0.543], [5.427, 7.737, 8.523], [8.068, 7.384, 10.29], [9.244, 4.86, 2.517], [6.224, 0.962, 8.065], [7.785, 2.744, 0.573], [5.298, 0.554, 3.965], [3.449, 9.625, 8.446], [3.411, 2.77, 4.081], [7.15, 8.481, 5.682], [9.972, 4.036, 8.126], [10.213, 8.723, 9.81], [0.18, 1.31, 4.541], [3.056, 9.022, 4.096], [8.309, 10.738, 3.694], [8.521, 8.558, 1.605], [9.742, 1.481, 6.692], [2.951, 7.092, 9.509], [1.791, 3.652, 10.007], [5.275, 2.174, 10.263], [4.053, 4.94, 1.173], [3.949, 9.978, 1.385], [10.133, 5.804, 5.887], [6.339, 0.328, 1.402], [7.597, 0.764, 5.924], [0.386, 10.22, 2.507], [0.05, 0.51, 0.025], [5.425, 3.202, 5.514], [8.924, 3.58, 5.138], [8.635, 1.143, 9.186], [2.894, 0.877, 10.676], [10.446, 2.86, 10.6], [1.122, 4.964, 2.279], [4.469, 4.926, 7.492]], "Ta": [[8.963, 8.148, 8.525], [4.694, 0.741, 0.507], [2.397, 9.765, 2.476], [6.42, 7.197, 4.557], [0.528, 6.919, 6.386], [0.734, 1.5, 6.491], [5.369, 2.409, 3.841], [9.053, 1.491, 10.9], [3.151, 7.069, 4.538], [7.498, 10.019, 2.207], [1.319, 1.79, 10.223]], "Zr": [[5.668, 9.985, 8.278], [9.042, 1.606, 4.599], [10.535, 9.376, 0.755], [6.273, 6.572, 9.977], [8.726, 6.551, 1.265], [3.365, 3.863, 5.972], [5.398, 3.003, 8.26], [3.689, 6.77, 7.694], [3.41, 8.817, 10.35], [2.894, 3.808, 2.416], [6.417, 10.325, 5.108], [7.708, 4.487, 3.761], [5.935, 3.768, 0.693], [8.596, 4.749, 6.896], [10.594, 3.772, 1.536], [0.222, 4.791, 9.407]]}}, "structure_relaxed_by_dft": {"cubic_cell_side_angstrom": 10.921, "positions_angstrom": {"Al": [[4.237, 6.621, 1.692], [7.957, 1.454, 7.547], [1.001, 6.669, 2.595], [0.656, 1.103, 2.79], [3.038, 9.779, 6.685]], "O": [[7.393, 3.186, 7.568], [0.783, 6.248, 8.11], [10.22, 8.246, 7.024], [4.714, 7.125, 5.723], [4.534, 2.313, 1.781], [0.983, 1.42, 8.451], [4.928, 7.497, 0.326], [1.412, 3.169, 6.185], [5.885, 4.133, 2.853], [7.602, 6.587, 3.186], [1.889, 0.062, 6.265], [7.352, 2.358, 3.592], [2.409, 0.575, 2.967], [7.686, 9.457, 8.277], [6.938, 5.575, 0.797], [8.785, 10.714, 0.828], [9.93, 1.952, 2.369], [1.382, 2.475, 1.658], [7.071, 5.571, 5.434], [8.168, 6.423, 8.028], [10.696, 7.437, 1.666], [6.322, 9.007, 3.363], [2.64, 7.299, 2.267], [3.135, 5.2, 3.904], [5.837, 4.594, 9.668], [4.8, 10.016, 6.347], [10.084, 5.353, 0.109], [4.869, 6.932, 3.311], [2.406, 8.129, 6.428], [3.705, 2.461, 7.421], [5.164, 10.224, 10.172], [2.406, 5.806, 6.145], [1.073, 7.091, 4.338], [1.721, 9.163, 0.551], [5.391, 7.72, 8.504], [8.084, 7.407, 10.293], [9.234, 4.85, 2.528], [6.203, 0.955, 8.048], [7.78, 2.774, 0.59], [5.285, 0.548, 3.943], [3.43, 9.609, 8.434], [3.403, 2.771, 4.077], [7.14, 8.483, 5.695], [9.99, 4.031, 8.108], [10.227, 8.739, 9.77], [0.184, 1.335, 4.527], [3.072, 9.004, 4.098], [8.296, 10.715, 3.699], [8.542, 8.532, 1.659], [9.718, 1.437, 6.695], [2.925, 7.065, 9.516], [1.787, 3.66, 10.015], [5.271, 2.173, 10.247], [4.055, 4.937, 1.16], [3.96, 9.963, 1.391], [10.104, 5.787, 5.861], [6.346, 0.344, 1.403], [7.559, 0.798, 5.904], [0.393, 10.206, 2.504], [0.034, 0.512, 0.027], [5.413, 3.176, 5.53], [8.898, 3.565, 5.152], [8.604, 1.152, 9.185], [2.888, 0.874, 10.681], [10.427, 2.856, 10.581], [1.129, 4.956, 2.238], [4.436, 4.913, 7.482]], "Ta": [[8.961, 8.149, 8.511], [4.695, 0.738, 0.51], [2.404, 9.749, 2.478], [6.407, 7.191, 4.569], [0.521, 6.911, 6.341], [0.722, 1.49, 6.489], [5.368, 2.408, 3.836], [9.03, 1.487, 10.904], [3.156, 7.054, 4.522], [7.488, 9.992, 2.211], [1.315, 1.79, 10.222]], "Zr": [[5.653, 9.953, 8.265], [9.023, 1.596, 4.591], [10.519, 9.358, 0.753], [6.316, 6.556, 9.911], [8.711, 6.537, 1.28], [3.335, 3.834, 5.962], [5.39, 3.001, 8.233], [3.651, 6.748, 7.684], [3.408, 8.791, 10.337], [2.892, 3.798, 2.396], [6.403, 10.316, 5.098], [7.695, 4.487, 3.772], [5.926, 3.772, 0.675], [8.586, 4.735, 6.907], [10.565, 3.766, 1.532], [0.239, 4.816, 9.4]]}}, "run_times": ["melt and quench on the learned potential PET-MAD-S 1.6 (with VASP's single points, to correct its pressure), 6 runs (99 to 102 atoms): 5,817 to 7,504 s each on 4 vCPUs (AMD EPYC).", "r²SCAN+rVV10 relaxation in VASP, 6 runs (99 to 102 atoms): 271 to 4,268 s each on 16 vCPUs (AMD EPYC, Intel Xeon).", "r²SCAN response to a field in VASP, 4 runs (99 to 102 atoms): 963 to 2,712 s each on 16 vCPUs (AMD EPYC, Intel Xeon).", "r²SCAN+rVV10 force constants in VASP, 4 runs (99 to 102 atoms): 515 to 1,458 s each on 16 vCPUs (AMD EPYC, Intel Xeon).", "r²SCAN+rVV10 elastic constants in VASP, 6 runs (99 to 102 atoms): 804 to 1,342 s each on 16 vCPUs (AMD EPYC, Intel Xeon).", "HSE06 levels in VASP, 4 runs (99 to 102 atoms): 261 to 370 s each on 16 vCPUs (AMD EPYC).", "r²SCAN optical spectrum in VASP, 4 runs (99 to 102 atoms): 584 to 1,253 s each on 16 vCPUs (AMD EPYC, Intel Xeon)."]}